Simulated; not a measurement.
{"formula": "La4Ag2Au5", "space_group": "P2/m", "property": "relaxed structure and formation energy", "method": {"name": "r²SCAN", "program": "our DFT code", "known_error": "On alloys and other crystals with few anions or none in our tests, it missed measured formation enthalpies by 0.05 eV per atom and volumes by 1.5% on average. Its competing phases and elements may have used any of our builds. Put on one zero, their energies agreed within 0.13 meV per atom in nine of ten, but about one magnetic run in fifty ended in another state."}, "notes": ["A learned potential took the relaxation's first steps, and DFT finished it. No distortion of lower symmetry was looked for, except any that an order of spins or orbitals brings, so the crystal may be unstable against one.", "The values with spin–orbit coupling rest on a further run, with no atom moved. All the others leave it out. In our tests on six compounds, our DFT code and VASP differed by 0.01 eV per atom on average in the coupling's effect on the formation energy.", "The hull is built from a list of measured and predicted phases of these elements, in the same method. Most of those were relaxed by a learned potential and then loosely by DFT, which in a few left the potential's cell as it was.", "In our tests the cohesive energies of 22 transition metals missed by 0.4 eV per atom on average, and a compound carries its elements' errors in proportion.", "The states at the Fermi level are averaged over about 0.1 eV.", "A label such as La1 counts that element's sites, in the structure's order.", "The formation energy is relative to double hcp La, fcc Ag and fcc Au.", "Our list of phases has no other structure of this formula, so none was compared."], "values": {"formation_energy_eV_per_atom": -0.693, "energy_above_hull_meV_per_atom": 63, "cohesive_energy_eV_per_atom": 4.2, "band_gap_eV": 0.0, "states_at_fermi_level_per_eV_per_atom": 0.67, "unenhanced_sommerfeld_coefficient_mJ_per_K2_per_mol_of_atoms": 1.58, "density_g_per_cm3": 10.41, "volume_Å3_per_atom": 25.47, "magnetic_order": "none", "formation_energy_with_spin_orbit_eV_per_atom": -0.704, "band_gap_with_spin_orbit_eV": 0.0, "states_at_fermi_level_with_spin_orbit_per_eV_per_atom": 0.68, "dimensions_of_bonding": 3, "is_polar": false, "nearest_neighbours_Å": {"Ag–Ag": 2.61, "Ag–Au": 2.72, "La–Au": 3.06}, "neighbours": {"La1": "6 Au (2 at 3.13, 2 at 3.19 and 2 at 3.41 Å), 4 Ag (2 at 3.45 and 2 at 3.50 Å) and 2 La at 3.90 Å", "La2": "8 Au at 3.06 to 3.47 Å, 2 Ag at 3.22 Å and 2 La at 3.90 Å", "Ag": "1 Ag at 2.61 Å, 2 Au at 2.72 and 2.74 Å and 6 La (2 at 3.22, 2 at 3.45 and 2 at 3.50 Å)", "Au1": "4 La at 3.17 Å and 4 Au (2 at 3.19 and 2 at 3.30 Å)", "Au2": "1 Ag at 2.74 Å, 2 Au at 2.82 and 3.30 Å and 6 La (4 at 3.13 and 2 at 3.41 Å)", "Au3": "1 Ag at 2.72 Å, 2 Au at 2.98 and 3.19 Å and 6 La (2 at 3.06, 2 at 3.19 and 2 at 3.47 Å)"}, "lowest_mixture_of_other_formulas": [{"formula": "LaAgAu", "space_group": "P-62m", "share_of_atoms": 0.477, "formation_energy_eV_per_atom": -0.636, "structure_is_from": "our own calculations"}, {"formula": "La3Au4", "space_group": "R-3", "share_of_atoms": 0.318, "formation_energy_eV_per_atom": -0.904, "structure_is_by_analogy": true}, {"formula": "La3AgAu5", "space_group": "Cmcm", "share_of_atoms": 0.204, "formation_energy_eV_per_atom": -0.803, "structure_is_by_analogy": true}], "energy_above_that_mixture_meV_per_atom": 63}, "structure": {"cell": {"a": 8.09, "b": 3.896, "c": 8.899, "beta": 92.72}, "sites": [["La", "2m", 0.2167, 0, 0.3564], ["La", "2m", 0.2672, 0, 0.8703], ["Ag", "2n", 0.4229, 0.5, 0.6253], ["Au", "1b", 0, 0.5, 0], ["Au", "2n", 0.086, 0.5, 0.6416], ["Au", "2n", 0.3778, 0.5, 0.1199]], "relaxed_in": "r²SCAN", "before_relaxation": {"source": "a calculated one from the Alexandria database", "space_group": "P2/m", "cell": {"a": 7.987, "b": 3.946, "c": 9.036, "beta": 92.49}, "sites": [["La", "2m", 0.2215, 0, 0.3621], ["La", "2m", 0.2681, 0, 0.8702], ["Ag", "2n", 0.4267, 0.5, 0.6284], ["Au", "1b", 0, 0.5, 0], ["Au", "2n", 0.0824, 0.5, 0.6438], ["Au", "2n", 0.3718, 0.5, 0.1178]]}}, "notes_on_the_results": {"notes": ["No lower state came from starting with parallel or opposed spins."]}, "run_times": {"relaxation_and_ground_state": ["The learned potential PET-MAD, first guess at the structure, which DFT may not use (11 atoms): 16 s on 4 vCPUs (Intel Xeon).", "Our DFT code, r²SCAN single point, 3 runs (11 atoms): from 20 s (120 k-points, light settings) to 28 s (36 k-points, spin-polarised) on 4 vCPUs (Intel Xeon), summing to 75 s.", "Our DFT code, r²SCAN single point, 9 runs: from 6 s (11 atoms, 120 k-points, spin-polarised, light settings) to 40 s (22 atoms, 60 k-points, spin-polarised, light settings) on 16 vCPUs, summing to 3.0 min.", "Our DFT code, r²SCAN relaxation, 2 runs (11 atoms): 23 s (330 k-points, 5 steps) and 40 s (140 k-points, 7 steps) on 16 vCPUs.", "Our DFT code, r²SCAN single point with band energies (11 atoms, 168 k-points, bands at 226 k-points): 19 s on 16 vCPUs (Intel Xeon).", "Our DFT code, r²SCAN single point with density of states (11 atoms, 72 k-points, 576-point k-mesh for the density of states): 25 s on 16 vCPUs (Intel Xeon).", "Our DFT code, r²SCAN+SOC single point with density of states (11 atoms, 72 k-points, 576-point k-mesh for the density of states): 98 s on 16 vCPUs (Intel Xeon).", "Together these used 1.8 vCPU-hours."]}}